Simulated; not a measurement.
{"formula": "CdP2", "space_group": "P4_32_12", "property": "relaxed structure and ground state", "method": {"name": "PBE+D3", "program": "dft", "in_general": "The crystal is relaxed with density functional theory in a plane-wave PAW code, using PBE+D3, with spin. That is PBE, a GGA functional, with the D3(BJ) correction for dispersion forces. DFT starts from a learned potential's guess (PET-MAD or PET-OMat) where that lies near the starting structure, and from the starting structure too where the guess goes far. A few collinear magnetic orders are tried wherever a moment survives, and the relaxation keeps the starting symmetry unless such an order lowers it. All this is at 0 K, for perfectly ordered crystals, without zero-point energy, spin–orbit coupling or a Hubbard U."}, "values": {"volume_Å3_per_atom": 22.91, "density_g_per_cm3": 4.21, "formation_energy_eV_per_atom": -0.1, "band_gap_eV": 1.44, "least_direct_gap_eV": 1.59, "magnetic_order": "none"}, "structure": {"cell": {"a": 5.274, "c": 19.767}, "sites": [["Cd", "8b", 0.1239, 0.3485, 0.2025], ["P", "8b", 0.0228, 0.0197, 0.6259], ["P", "8b", 0.1923, 0.7165, 0.4349]], "relaxed_in": "PBE+D3", "starting_structure": "a calculated one from the Materials Project", "before_relaxation": {"space_group": "P4_32_12", "cell": {"a": 5.316, "c": 19.846}, "sites": [["Cd", "8b", 0.127, 0.3465, 0.2016], ["P", "8b", 0.0197, 0.0243, 0.626], ["P", "8b", 0.1925, 0.7142, 0.4345]]}}, "notes_on_the_results": {"notes": ["Relaxed CdP₂: space group P4_32_12, 24 atoms in the primitive cell, 22.91 Å³ per atom, 4.21 g/cm³", "Neighbours: Cd has 4 P at 2.53 to 2.59 Å [CdP₄, with angles of 97 to 125°]. P1 has 2 P at 2.17 and 2.21 Å (110° apart) and 2 Cd at 2.58 and 2.59 Å. P2 has 2 P at 2.17 and 2.21 Å (110° apart) and 2 Cd at 2.53 and 2.57 Å. The shortest Cd–Cd distance is 3.99 Å.", "Formation energy: −0.100 eV per atom, from hcp Cd (space group P6_3/mmc) and black P (space group Cmce; measured enthalpies usually start from red P or else from white P, which lies higher).", "Magnetism: no moments survive from a start with parallel spins.", "Band gap (PBE+D3): 1.44 eV, indirect, from a point near k = (0.27, 0.27, 0) to a point near k = (0.07, 0.06, 0). The least direct gap is 1.59 eV, at Γ. Here k is in the reciprocal axes of the conventional cell."]}, "run_times": {"this_calculation": ["PBE+D3 single point, 2 runs (24 atoms): 20 s (72 k-points) and 28 s (18 k-points, spin-polarised) on 4 vCPUs (AMD EPYC).", "PBE+D3 relaxation (24 atoms, 18 k-points, 6 steps): 52 s on 4 vCPUs (AMD EPYC).", "PBE+D3 single point with band energies, 4 runs (24 atoms, 18 k-points): from 23 s (bands at 10 k-points) to 42 s (bands at 25 k-points) on 4 vCPUs (AMD EPYC), summing to 2.1 min.", "s-dftd3, D3 dispersion energies at several volumes (24 atoms): 1 s on 4 vCPUs (AMD EPYC).", "Together these used 15 vCPU-minutes."]}}